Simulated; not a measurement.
{"formula": "La2PdPtZn", "space_group": "P2_1/m", "property": "orbital make-up of the electronic states", "method": {"name": "r²SCAN, with Löwdin's projections of the states", "program": "our DFT code", "known_error": "In our tests on 61 crystals, our DFT code and VASP agreed within 0.05 eV on a centre and 1 point on a share nine times in ten, but another choice of orbitals often changes a share by 10 to 60% of itself, and typically moves a centre by 0.1 eV, or by 0.3 for an early metal's d and 0.7 for a metal's p."}, "notes": ["Our DFT code projects the states on free atoms' orbitals, made orthogonal by Löwdin's method, and our own script averages over energy, so counts and shares are approximate.", "A shell's centre is the mean energy of the middle 80% of its filled states, over all its element's atoms, and its marks are the means around their 10% and 90% points. Its count includes its share of the bonds, so a formally empty shell has one too.", "In our tests against measurement (in arXiv:1505.05245 and arXiv:2007.11150), r²SCAN put the d states of Zn and Cd 1.6 to 3.2 eV too high.", "Energies are from the Fermi level, and states are counted down to −12 eV, or −17 for La 5d and Zn 3d. A shell may have gaps between its marks, so its centre is a mean and needn't be a level. Weight in a distant band can pull a mark far out, and the centre too.", "Densities of states are of both spins, and are converged to about 5%, except beside narrow peaks and in dips. Those at the Fermi level are averaged over about 0.1 eV, so beside a steep edge they take in its tail.", "The rest of the states lies in shells that aren't named, such as most elements' outer s, or in no orbital, as between the atoms. Most metals' empty p shells aren't projected on, so their neighbours' counts and shares take in part of that weight.", "The d shell of La is wide enough to take in part of the neighbours' states, so its weight in the filled states and at the Fermi level can be too high.", "The f shell of La is empty in the free atom, so its count is mixed in from other states, and its weight in the filled states and at the Fermi level depends much on the projection.", "These states are calculated without spin–orbit coupling, which would split Pt 5d."], "values": {"filled_shells": {"La 5d": {"electrons_per_atom": 2.2, "centre_eV": -2.4, "lower_mark_eV": -5.0, "upper_mark_eV": -0.3}, "La 4f": {"electrons_per_atom": 0.2, "centre_eV": -2.25, "lower_mark_eV": -4.4, "upper_mark_eV": -0.2}, "Pd 4d": {"electrons_per_atom": 9.3, "centre_eV": -3.19, "lower_mark_eV": -3.9, "upper_mark_eV": -2.6}, "Pt 5d": {"electrons_per_atom": 8.9, "centre_eV": -3.63, "lower_mark_eV": -4.8, "upper_mark_eV": -2.4}, "Zn 3d": {"electrons_per_atom": 10.0, "centre_eV": -7.32, "lower_mark_eV": -7.5, "upper_mark_eV": -7.1}}, "states_at_the_fermi_level_per_eV_per_atom": 0.61, "mean_states_per_eV_per_atom_in_ranges_from_the_fermi_level": {"−1.5 to 0 eV": 0.47, "−0.3 to 0 eV": 0.56, "0 to 0.3 eV": 0.77, "0 to 1.5 eV": 0.85}, "shares_at_the_fermi_level_percent": {"La 5d": 57, "La 4f": 6, "Pt 5d": 4, "Pd 4d": 3, "the rest": 29}, "states_at_the_fermi_level_per_eV_per_atom_of_its_element": {"La 5d": 0.87, "La 4f": 0.096, "Pd 4d": 0.11, "Pt 5d": 0.12, "Zn 3d": 0.006}}, "structure": {"cell": {"a": 7.371, "b": 4.339, "c": 7.995, "beta": 111.6}, "sites": [["La", "2e", 0.0388, 0.25, 0.2034], ["La", "2e", 0.6247, 0.25, 0.358], ["Pd", "2e", 0.6717, 0.25, 0.8463], ["Pt", "2e", 0.0983, 0.25, 0.6175], ["Zn", "2e", 0.3494, 0.25, 0.9481]], "relaxed_in": "r²SCAN", "starting_structure": "a calculated one from the Alexandria database"}, "ground_state": {"method": "r²SCAN", "program": "our DFT code", "energy_above_hull_meV_per_atom": 71, "magnetic_order": "none"}, "notes_on_the_results": {"notes": ["Within 1.5 eV of the Fermi level the density of states, per eV and atom and averaged over about 0.1 eV, is highest (1.13) at the upper end of that range. Within 1.5 eV of the Fermi level it is lowest (0.27) at −1.15 eV."]}, "run_times": {"this_property": ["Our DFT code, r²SCAN single point with density of states (10 atoms, 200 k-points, 1,350-point k-mesh for the density of states): 57 s on 16 vCPUs (AMD EPYC)."]}}